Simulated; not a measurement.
{"formula": "TiV4Mo3", "space_group": "P4/mmm", "property": "plasma frequency and Fermi velocity", "method": {"name": "r²SCAN", "program": "The DFT code and BoltzTraP2 26.3.1", "known_error": "In our tests on 28 metals, its plasma frequencies missed the measured ones by 13% in the median and were mostly too high, most of all in the magnets Fe and FeSn, at 1.7 and 2.6 times the measured."}, "notes": ["BoltzTraP2 interpolated the bands from 168 irreducible k-points. The sums over the Fermi surface are at 300 K, without spin–orbit coupling. The plasma frequency is Drude's, unscreened. All electrons are taken to have one mean free path λ, which isn't calculated. Correlations that make electrons heavier are left out.", "These are the figures of the magnetic order that is given, and can change much with that order."], "caution": "The crystal's structure or ground state is in some doubt; see the notes after the results.", "values": {"plasma_frequency_eV": 6.26, "rms_fermi_velocity_1e5_m_per_s": 4.81, "resistivity_times_mean_free_path_1e-16_ohm_m2": 6.71, "lowest_plasma_frequency_eV": 6.21, "highest_plasma_frequency_eV": 6.36, "resistivity_times_mean_free_path_along_best_axis_1e-16_ohm_m2": 6.7, "resistivity_times_mean_free_path_along_worst_axis_1e-16_ohm_m2": 6.72, "spin_polarisation_of_current_percent": 10}, "structure": {"cell": {"a": 4.347, "c": 6.152}, "sites": [["Ti", "1a", 0, 0, 0], ["V", "4i", 0, 0.5, 0.2565], ["Mo", "1b", 0, 0, 0.5], ["Mo", "1c", 0.5, 0.5, 0], ["Mo", "1d", 0.5, 0.5, 0.5]], "relaxed_in": "r²SCAN", "starting_structure": "a calculated one from the Alexandria database"}, "ground_state": {"method": "r²SCAN", "program": "dft", "energy_above_hull_meV_per_atom": 36, "magnetic_order": "ferromagnetic"}, "notes_on_the_results": {"notes": ["The plasma frequency is 6.21 eV in the ab plane and 6.36 along c, with a root mean square of 6.26.", "The resistivity times λ is 6.72 × 10⁻¹⁶ Ω m² in the ab plane and 6.70 along c, with a harmonic mean of 6.71.", "The mean plasma frequency is 4.65 eV for the majority spin and 4.19 eV for the minority spin, which add in squares. In these sums the two spins have 0.34 and 0.60 states per eV and atom, with root-mean-square velocities of 5.97 and 4.02 × 10⁵ m/s. With one relaxation time, the current's spin polarisation is 10%, in favour of the majority spin.", "The remaining notes are on the crystal's structure and ground state.", "DFT often gives a metal weak moments that the real one lacks, so this one's may not be real."]}, "run_times": {"this_property": ["r²SCAN single point with band energies, 3 runs (8 atoms, 720 k-points, spin-polarised): from 12 s (bands at 75 k-points) to 19 s (bands at 320 k-points) on 16 vCPUs (AMD EPYC), summing to 47 s.", "BoltzTraP2, band interpolation and Boltzmann transport, 2 runs (8 atoms, 20 bands): 10 s (168 irreducible k-points) and 11 s (75 irreducible k-points) on 4 vCPUs (AMD EPYC).", "Together these used 14 vCPU-minutes."]}}